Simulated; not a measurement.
{"formula": "NiPtO3", "space_group": "R-3", "property": "infrared spectrum", "method": {"name": "r²SCAN+U (U = 2.4 eV on Ni), from the harmonic vibrations at Γ and the Born charges, with those charges from Berry phases, and with the electronic permittivity in HSE06", "program": "dft", "known_error": "In our tests of r²SCAN on 200 measured infrared and Raman lines of 41 crystals, half of the frequencies were within 1.6% and nine in ten within 7%, soft ones worst, but no intensity was compared with a measurement; none of those tests was on a magnet."}, "notes": ["In our tests HSE06's electronic permittivity was 5% below the measured one in MnO, and 7 to 25% below PBEsol+U's in four oxides.", "By symmetry, the optical modes are 5Ag + 5Eg, seen in Raman spectra alone; and 4Au + 4Eu, seen in infrared spectra alone.", "Only a few kinds of bond are examined in naming a mode's motion, so it may also stretch others.", "The lines are at their harmonic, transverse frequencies. Stability away from Γ wasn't calculated. Intensities are areas, averaged over directions and for a mole of the formula as it's written. A relative one has the largest as 100, and is null where symmetry forbids the line. Brackets give the direction of the field that is absorbed. Only the main shares of the kinetic energy are given.", "The values leave out spin–orbit coupling.", "The remaining notes are on the crystal's structure and ground state.", "In our tests on oxides of divalent Mn or Ni, the gap in r²SCAN with a U was mostly too narrow, by up to 1.8 eV.", "r²SCAN+U can choose the wrong magnetic order, or give one to a crystal that really has none."], "values": {"infrared_active_lines": 8, "strongest_line_cm-1": 570, "its_intensity_km_per_mol": 1195, "total_intensity_km_per_mol": 2279, "highest_polar_longitudinal_frequency_cm-1": 670, "lines": [{"frequency_cm-1": 168, "symmetry": "Ag", "relative_intensity": null, "raman_active": true, "kinetic_energy": "Pt 61%, Ni 35%"}, {"frequency_cm-1": 204, "symmetry": "Eu (⊥ c)", "relative_intensity": 4, "raman_active": false, "kinetic_energy": "Ni 74%, Pt 23%"}, {"frequency_cm-1": 218, "symmetry": "Ag", "relative_intensity": null, "raman_active": true, "kinetic_energy": "Ni 64%, Pt 33%"}, {"frequency_cm-1": 227, "symmetry": "Eg", "relative_intensity": null, "raman_active": true, "kinetic_energy": "Ni 74%, Pt 22%"}, {"frequency_cm-1": 250, "symmetry": "Eg", "relative_intensity": null, "raman_active": true, "kinetic_energy": "Pt 71%, Ni 18%"}, {"frequency_cm-1": 251, "symmetry": "Au (∥ c)", "relative_intensity": 11, "raman_active": false, "kinetic_energy": "Ni 80%, Pt 16%"}, {"frequency_cm-1": 358, "symmetry": "Eg", "relative_intensity": null, "raman_active": true, "kinetic_energy": "O 90%"}, {"frequency_cm-1": 380, "symmetry": "Au (∥ c)", "relative_intensity": 0, "raman_active": false, "kinetic_energy": "O 93%"}, {"frequency_cm-1": 380, "symmetry": "Eu (⊥ c)", "relative_intensity": 6, "raman_active": false, "kinetic_energy": "O 97%", "motion": "stretches Ni–O"}, {"frequency_cm-1": 421, "symmetry": "Ag", "relative_intensity": null, "raman_active": true, "kinetic_energy": "O 99%", "motion": "stretches Ni–O"}, {"frequency_cm-1": 538, "symmetry": "Ag", "relative_intensity": null, "raman_active": true, "kinetic_energy": "O 94%", "motion": "stretches Pt–O"}, {"frequency_cm-1": 552, "symmetry": "Au (∥ c)", "relative_intensity": 44, "raman_active": false, "kinetic_energy": "O 89%", "motion": "stretches Pt–O and Ni–O"}, {"frequency_cm-1": 570, "symmetry": "Eu (⊥ c)", "relative_intensity": 100, "raman_active": false, "kinetic_energy": "O 87%", "motion": "stretches Pt–O"}, {"frequency_cm-1": 572, "symmetry": "Eg", "relative_intensity": null, "raman_active": true, "kinetic_energy": "O 99%", "motion": "stretches Pt–O"}, {"frequency_cm-1": 597, "symmetry": "Eg", "relative_intensity": null, "raman_active": true, "kinetic_energy": "O 97%", "motion": "stretches Pt–O and Ni–O"}, {"frequency_cm-1": 602, "symmetry": "Au (∥ c)", "relative_intensity": 4, "raman_active": false, "kinetic_energy": "O 98%", "motion": "stretches Pt–O"}, {"frequency_cm-1": 615, "symmetry": "Eu (⊥ c)", "relative_intensity": 21, "raman_active": false, "kinetic_energy": "O 97%", "motion": "stretches Pt–O and Ni–O"}, {"frequency_cm-1": 656, "symmetry": "Ag", "relative_intensity": null, "raman_active": true, "kinetic_energy": "O 100%", "motion": "stretches Pt–O and Ni–O"}]}, "structure": {"cell": {"a": 5.165, "c": 13.751}, "sites": [["Ni", "6c", 0, 0, 0.1417], ["Pt", "6c", 0, 0, 0.3429], ["O", "18f", 0.0069, 0.3079, 0.2513]], "relaxed_in": "r²SCAN+U (U = 2.4 eV on Ni)", "starting_structure": "a calculated one from the Open Quantum Materials Database"}, "ground_state": {"method": "r²SCAN+U", "program": "dft", "energy_above_hull_meV_per_atom": 10, "magnetic_order": "antiferromagnetic"}, "notes_on_the_results": {"notes": ["The Born charges, as means over directions and each element's atoms, are 2.24 for Ni, 2.83 for Pt and −1.69 for O. A line's dipole needn't follow from the mean Born charges, since their principal values run from 1.99 to 3.25 for Pt and from −2.38 to −0.64 for O."]}, "run_times": {"this_property": ["r²SCAN+U finite-difference Γ-point phonons with their ground state (20 atoms, 81 k-points, spin-polarised): 4.9 min on 16 vCPUs (Intel Xeon).", "r²SCAN+U single point with Berry-phase polarisation, 11 runs (20 atoms, 6×6×6 k-mesh, spin-polarised): 23 s to 2.8 min each on 16 vCPUs (Intel Xeon), summing to 23 min.", "HSE06 single point (20 atoms, 25 k-points, spin-polarised): 39 s on 16 vCPUs (Intel Xeon).", "HSE06 DFPT permittivity and Born charges with their ground state (20 atoms, 25 k-points, further k-points of its own for the field's response, spin-polarised): 4.3 min on 32 vCPUs (Intel Xeon).", "Together these used 10 vCPU-hours."]}}